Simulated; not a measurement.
{"series": "Ions by the loss of Cl from MoClₙ(NMe2), in the gas", "what_changes": "the number of Cl ligands, n", "about": "These values are gathered from the members' own records, and the series may have further members that aren't given here. A pair of members is compared in the methods that have both. The methods disagree on it if two put it in opposite orders, each by more than any stated margin, and it's otherwise too close to tell if one is within that margin. Signs are counted likewise. A percentage is null where the mean size is within the margin. Agreement between methods doesn't show that they're right.", "quantities": [{"quantity": "the threshold at 0 K of dissociative attachment, with the electron on what is lost, in eV", "methods_and_checks": ["A threshold is the least energy that an electron has to bring for the parts at rest, with no barrier or resonance calculated, and a negative one means that the step gives out energy. Single points in PySCF, in a triple-zeta basis with diffuse functions (quadruple zeta for CCSD(T)), on ωB97X-D3(BJ) structures, with a shared spin–orbit shift and, unless the value is vertical, zero-point energy. A member may never have been made. Each ion has the lowest form that any start reached. Other isomers weren't searched for, and may lie lower. Thresholds of attachment aren't checked against measurements."], "members": [{"member": "e⁻ + MoCl(NMe2) → Mo(NMe2) + Cl⁻", "ωB97M-V": 1.0, "PBE0-D3(BJ)": 1.04, "r²SCAN-D4": 1.04, "B2GP-PLYP-D3(BJ)": 1.15, "CCSD(T)": 1.12}, {"member": "e⁻ + MoCl2(NMe2) → MoCl(NMe2) + Cl⁻", "ωB97M-V": 0.75, "PBE0-D3(BJ)": 0.78, "r²SCAN-D4": 0.78, "B2GP-PLYP-D3(BJ)": 0.85, "CCSD(T)": 0.75}, {"member": "e⁻ + MoCl3(NMe2) → MoCl2(NMe2) + Cl⁻", "ωB97M-V": -0.21, "PBE0-D3(BJ)": -0.09, "r²SCAN-D4": 0.05, "B2GP-PLYP-D3(BJ)": 0.01, "CCSD(T)": -0.13}, {"member": "e⁻ + MoCl4(NMe2) → MoCl3(NMe2) + Cl⁻", "note": "In the reference determinant of B2GP-PLYP-D3(BJ), MoCl4(NMe2) is a mixture of spins (⟨S²⟩ is 1.00, against 0.75 for a pure doublet), which makes B2GP-PLYP-D3(BJ) less sure.", "ωB97M-V": -1.41, "PBE0-D3(BJ)": -1.19, "r²SCAN-D4": -0.99, "B2GP-PLYP-D3(BJ)": -1.22}], "agreement": {"margin": 0.05, "all methods": {"on_each_member's_sign": {"agree": 3, "disagree": 0, "too_close_to_tell": 1}, "on_each_pair's_order": {"agree": 6, "disagree": 0}}, "PBE0-D3(BJ) against ωB97M-V": {"on_each_member's_sign": {"agree": 4, "disagree": 0}, "on_each_pair's_order": {"agree": 6, "disagree": 0}, "mean_difference": 0.103, "mean_absolute_difference_as_percent_of_the_mean_size": 12.2, "mean_absolute_difference_in_changes_between_members_as_percent_of_their_mean_size": 7.9}, "r²SCAN-D4 against ωB97M-V": {"on_each_member's_sign": {"agree": 3, "disagree": 0, "too_close_to_tell": 1}, "on_each_pair's_order": {"agree": 6, "disagree": 0}, "mean_difference": 0.188, "mean_absolute_difference_as_percent_of_the_mean_size": 22.3, "mean_absolute_difference_in_changes_between_members_as_percent_of_their_mean_size": 17.0}, "B2GP-PLYP-D3(BJ) against ωB97M-V": {"on_each_member's_sign": {"agree": 3, "disagree": 0, "too_close_to_tell": 1}, "on_each_pair's_order": {"agree": 6, "disagree": 0}, "mean_difference": 0.165, "mean_absolute_difference_as_percent_of_the_mean_size": 19.6, "mean_absolute_difference_in_changes_between_members_as_percent_of_their_mean_size": 4.9}, "CCSD(T) against ωB97M-V": {"on_each_member's_sign": {"agree": 3, "disagree": 0}, "on_each_pair's_order": {"agree": 3, "disagree": 0}, "mean_difference": 0.0667, "mean_absolute_difference_as_percent_of_the_mean_size": 10.2, "mean_absolute_difference_in_changes_between_members_as_percent_of_their_mean_size": 9.9}}}, {"quantity": "the threshold at 0 K of dissociative ionisation, in eV", "methods_and_checks": ["A threshold is the least energy that an electron has to bring for the parts at rest, with no barrier or resonance calculated, and a negative one means that the step gives out energy. Single points in PySCF, in a triple-zeta basis with diffuse functions (quadruple zeta for CCSD(T)), on ωB97X-D3(BJ) structures, with a shared spin–orbit shift and, unless the value is vertical, zero-point energy. A member may never have been made. Each ion has the lowest form that any start reached. Other isomers weren't searched for, and may lie lower. The check that follows covers only the members that are marked as within it. On 16 measured thresholds of dissociative ionisation (of halomethanes, three hydrides and three carbonyls), ωB97M-V is off by a mean of 0.25 eV (2.1%), which passes the limit of 3% that was set beforehand, as do its trends."], "members": [{"member": "e⁻ + MoCl(NMe2) → Mo(NMe2)⁺ + Cl + 2 e⁻", "ωB97M-V": 10.73, "PBE0-D3(BJ)": 10.65, "r²SCAN-D4": 10.67, "B2GP-PLYP-D3(BJ)": 10.8, "CCSD(T)": 10.71}, {"member": "e⁻ + MoCl2(NMe2) → MoCl(NMe2)⁺ + Cl + 2 e⁻", "ωB97M-V": 11.24, "PBE0-D3(BJ)": 11.16, "r²SCAN-D4": 11.14, "B2GP-PLYP-D3(BJ)": 11.23, "CCSD(T)": 11.17}, {"member": "e⁻ + MoCl3(NMe2) → MoCl2(NMe2)⁺ + Cl + 2 e⁻", "note": "In the reference determinant of B2GP-PLYP-D3(BJ), MoCl2(NMe2)⁺ is a mixture of spins (⟨S²⟩ is 2.26, against 2.00 for a pure triplet), which makes B2GP-PLYP-D3(BJ) less sure.", "ωB97M-V": 11.11, "PBE0-D3(BJ)": 11.05, "r²SCAN-D4": 11.07, "B2GP-PLYP-D3(BJ)": 11.18, "CCSD(T)": 11.04}, {"member": "e⁻ + MoCl4(NMe2) → MoCl3(NMe2)⁺ + Cl + 2 e⁻", "note": "In the reference determinant of B2GP-PLYP-D3(BJ), MoCl4(NMe2) is a mixture of spins (⟨S²⟩ is 1.00, against 0.75 for a pure doublet), which makes B2GP-PLYP-D3(BJ) less sure. In the reference determinant of B2GP-PLYP-D3(BJ), MoCl3(NMe2)⁺ is a mixture of spins (⟨S²⟩ is 1.00, against 0.75 for a pure doublet), which makes B2GP-PLYP-D3(BJ) less sure.", "ωB97M-V": 9.81, "PBE0-D3(BJ)": 9.77, "r²SCAN-D4": 9.83, "B2GP-PLYP-D3(BJ)": 9.77}], "agreement": {"margin": 0.05, "all methods": {"on_each_member's_sign": {"agree": 4, "disagree": 0}, "on_each_pair's_order": {"agree": 5, "disagree": 0, "too_close_to_tell": 1}}, "PBE0-D3(BJ) against ωB97M-V": {"on_each_member's_sign": {"agree": 4, "disagree": 0}, "on_each_pair's_order": {"agree": 6, "disagree": 0}, "mean_difference": -0.065, "mean_absolute_difference_as_percent_of_the_mean_size": 0.6, "mean_absolute_difference_in_changes_between_members_as_percent_of_their_mean_size": 3.0}, "r²SCAN-D4 against ωB97M-V": {"on_each_member's_sign": {"agree": 4, "disagree": 0}, "on_each_pair's_order": {"agree": 6, "disagree": 0}, "mean_difference": -0.045, "mean_absolute_difference_as_percent_of_the_mean_size": 0.5, "mean_absolute_difference_in_changes_between_members_as_percent_of_their_mean_size": 8.1}, "B2GP-PLYP-D3(BJ) against ωB97M-V": {"on_each_member's_sign": {"agree": 4, "disagree": 0}, "on_each_pair's_order": {"agree": 5, "disagree": 0, "too_close_to_tell": 1}, "mean_difference": 0.0225, "mean_absolute_difference_as_percent_of_the_mean_size": 0.4, "mean_absolute_difference_in_changes_between_members_as_percent_of_their_mean_size": 8.8}, "CCSD(T) against ωB97M-V": {"on_each_member's_sign": {"agree": 3, "disagree": 0}, "on_each_pair's_order": {"agree": 3, "disagree": 0}, "mean_difference": -0.0533, "mean_absolute_difference_as_percent_of_the_mean_size": 0.5, "mean_absolute_difference_in_changes_between_members_as_percent_of_their_mean_size": 9.8}}}, {"quantity": "the threshold at 0 K of dissociative attachment, with the electron on what remains, in eV", "methods_and_checks": ["A threshold is the least energy that an electron has to bring for the parts at rest, with no barrier or resonance calculated, and a negative one means that the step gives out energy. Single points in PySCF, in a triple-zeta basis with diffuse functions (quadruple zeta for CCSD(T)), on ωB97X-D3(BJ) structures, with a shared spin–orbit shift and, unless the value is vertical, zero-point energy. A member may never have been made. Each ion has the lowest form that any start reached. Other isomers weren't searched for, and may lie lower. Thresholds of attachment aren't checked against measurements."], "members": [{"member": "e⁻ + MoCl(NMe2) → Mo(NMe2)⁻ + Cl", "note": "In the reference determinant of B2GP-PLYP-D3(BJ), Mo(NMe2)⁻ is a mixture of spins (⟨S²⟩ is 6.49, against 6.00 for a pure quintet), which makes B2GP-PLYP-D3(BJ) less sure.", "ωB97M-V": 3.93, "PBE0-D3(BJ)": 4.15, "r²SCAN-D4": 4.21, "B2GP-PLYP-D3(BJ)": 4.15, "CCSD(T)": 3.94}, {"member": "e⁻ + MoCl2(NMe2) → MoCl(NMe2)⁻ + Cl", "note": "The quartet of MoCl(NMe2)⁻ lies too close to its sextet to be sure of its spin.", "ωB97M-V": 3.26, "PBE0-D3(BJ)": 3.23, "r²SCAN-D4": 3.33, "B2GP-PLYP-D3(BJ)": 3.37, "CCSD(T)": 3.21}, {"member": "e⁻ + MoCl3(NMe2) → MoCl2(NMe2)⁻ + Cl", "ωB97M-V": 1.98, "PBE0-D3(BJ)": 2.16, "r²SCAN-D4": 2.41, "B2GP-PLYP-D3(BJ)": 2.31, "CCSD(T)": 2.09}, {"member": "e⁻ + MoCl4(NMe2) → MoCl3(NMe2)⁻ + Cl", "note": "ωB97M-V lies 0.36 eV outside the other functionals' range for this value, so the main value is unsure. In smaller compounds of transition metals where it did so, CCSD(T) usually lay towards the others. In the reference determinant of B2GP-PLYP-D3(BJ), MoCl4(NMe2) is a mixture of spins (⟨S²⟩ is 1.00, against 0.75 for a pure doublet), which makes B2GP-PLYP-D3(BJ) less sure.", "ωB97M-V": -0.1, "PBE0-D3(BJ)": 0.26, "r²SCAN-D4": 0.64, "B2GP-PLYP-D3(BJ)": 0.28}], "agreement": {"margin": 0.05, "all methods": {"on_each_member's_sign": {"agree": 3, "disagree": 1}, "on_each_pair's_order": {"agree": 6, "disagree": 0}}, "PBE0-D3(BJ) against ωB97M-V": {"on_each_member's_sign": {"agree": 3, "disagree": 1}, "on_each_pair's_order": {"agree": 6, "disagree": 0}, "mean_difference": 0.183, "mean_absolute_difference_as_percent_of_the_mean_size": 8.5, "mean_absolute_difference_in_changes_between_members_as_percent_of_their_mean_size": 9.1}, "r²SCAN-D4 against ωB97M-V": {"on_each_member's_sign": {"agree": 3, "disagree": 1}, "on_each_pair's_order": {"agree": 6, "disagree": 0}, "mean_difference": 0.38, "mean_absolute_difference_as_percent_of_the_mean_size": 16.4, "mean_absolute_difference_in_changes_between_members_as_percent_of_their_mean_size": 16.2}, "B2GP-PLYP-D3(BJ) against ωB97M-V": {"on_each_member's_sign": {"agree": 3, "disagree": 1}, "on_each_pair's_order": {"agree": 6, "disagree": 0}, "mean_difference": 0.26, "mean_absolute_difference_as_percent_of_the_mean_size": 11.2, "mean_absolute_difference_in_changes_between_members_as_percent_of_their_mean_size": 6.9}, "CCSD(T) against ωB97M-V": {"on_each_member's_sign": {"agree": 3, "disagree": 0}, "on_each_pair's_order": {"agree": 3, "disagree": 0}, "mean_difference": 0.0233, "mean_absolute_difference_as_percent_of_the_mean_size": 1.9, "mean_absolute_difference_in_changes_between_members_as_percent_of_their_mean_size": 8.2}}}]}